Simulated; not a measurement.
{"formula": "SrPd2Zn2", "space_group": "I4/mmm", "property": "orbital make-up of the electronic states", "method": {"name": "r²SCAN, with Löwdin's projections of the states", "program": "our DFT code", "known_error": "In our tests on 61 crystals, our DFT code and VASP agreed within 0.05 eV on a centre and 1 point on a share nine times in ten, but another choice of orbitals often changes a share by 10 to 60% of itself, and typically moves a centre by 0.1 eV, or by 0.3 for an early metal's d and 0.7 for a metal's p."}, "notes": ["Our DFT code projects the states on free atoms' orbitals, made orthogonal by Löwdin's method, and our own script averages over energy, so counts and shares are approximate.", "A shell's centre is the mean energy of the middle 80% of its filled states, over all its element's atoms, and its marks are the means around their 10% and 90% points. Its count includes its share of the bonds, so a formally empty shell has one too.", "In our tests against measurement (in arXiv:1505.05245 and arXiv:2007.11150), r²SCAN put the d states of Zn and Cd 1.6 to 3.2 eV too high.", "Energies are from the Fermi level, and states are counted down to −12 eV, or −17 for Zn 3d. A shell may have gaps between its marks, so its centre is a mean and needn't be a level. Weight in a distant band can pull a mark far out, and the centre too.", "Densities of states are of both spins, and are converged to about 5%, except beside narrow peaks and in dips. Those at the Fermi level are averaged over about 0.1 eV, so beside a steep edge they take in its tail.", "The empty d shell of Sr is projected on for the shares, and not for the counts.", "The d shell of Sr is wide enough to take in part of the neighbours' states, so its weight at the Fermi level can be too high."], "caution": "Some of these results are doubtful; see the notes after them.", "structure": {"cell": {"a": 4.294, "c": 21.368}, "sites": [["Sr", "4e", 0, 0, 0.1303], ["Pd", "4d", 0, 0.5, 0.25], ["Pd", "4e", 0, 0, 0.434], ["Zn", "4c", 0, 0.5, 0], ["Zn", "4e", 0, 0, 0.3141]], "relaxed_in": "r²SCAN", "starting_structure": "a calculated one from the Alexandria database"}, "values": {"filled_shells": {"Pd 4d": {"electrons_per_atom": 9.6, "centre_eV": -3.04, "lower_mark_eV": -4.5, "upper_mark_eV": -2.0}, "Zn 3d": {"electrons_per_atom": 10.0, "centre_eV": -7.31, "lower_mark_eV": -7.6, "upper_mark_eV": -7.0}}, "states_at_the_fermi_level_per_eV_per_atom": 0.33, "mean_states_per_eV_per_atom_in_ranges_from_the_fermi_level": {"−1.5 to 0 eV": 0.33, "−0.3 to 0 eV": 0.32, "0 to 0.3 eV": 0.32, "0 to 1.5 eV": 0.46}, "shares_at_the_fermi_level_percent": {"Sr 4d": 24, "Pd 4d": 14, "Zn 3d": 1, "the rest": 62}, "states_at_the_fermi_level_per_eV_per_atom_of_its_element": {"Sr 4d": 0.39, "Pd 4d": 0.11, "Zn 3d": 0.005}}, "ground_state": {"method": "r²SCAN", "program": "our DFT code", "energy_above_hull_meV_per_atom": 16, "magnetic_order": "none"}, "notes_on_the_results": {"notes": ["Within 1.5 eV of the Fermi level the density of states, per eV and atom and averaged over about 0.1 eV, is highest (0.58) at +1.05 eV. Within 1.5 eV of the Fermi level it is lowest (0.21) at −0.95 eV.", "The rest of the states lies in shells that aren't named, such as most elements' outer s, or in no orbital, as between the atoms. At the Fermi level it is so large that the named shells are a poor description. Most metals' empty p shells aren't projected on, so their neighbours' counts and shares take in part of that weight."]}, "run_times": {"this_property": ["Our DFT code, r²SCAN single point with density of states, 2 runs (10 atoms, 9×9×9 k-mesh, 16×16×16 k-mesh for the density of states): 27 to 35 s each on 16 vCPUs (AMD EPYC).", "Of these, the runs added for the analysis of the shells (methods run: r²SCAN) used 9.3 vCPU-minutes.", "Of these, the runs added for the analysis of the Fermi level (methods run: r²SCAN) used 7.2 vCPU-minutes.", "A calculation may also rest on runs that weren't added for it."]}}